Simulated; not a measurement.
{"formula": "NaNbO3", "space_group": "Pbcm", "property": "relaxed structure and ground state", "method": {"name": "HSEsol", "program": "dft", "in_general": "The crystal is relaxed with density functional theory in a plane-wave PAW code, using HSEsol, a hybrid of PBEsol with a quarter of exact exchange at short range, with spin. DFT starts from a learned potential's guess (PET-MAD or PET-OMat) where that lies near the starting structure, and from the starting structure too where the guess goes far. A few collinear magnetic orders are tried wherever a moment survives, and the relaxation keeps the starting symmetry unless such an order lowers it. All this is at 0 K, for perfectly ordered crystals, without zero-point energy, spin–orbit coupling, a Hubbard U or long-range dispersion forces. Here r²SCAN relaxes each crystal first and searches its magnetic orders. HSEsol then relaxes it again on a coarser k-mesh, and its energy is corrected to the usual mesh by the change that r²SCAN shows between the two. In HSE06, where we tested it, that leaves an error of about 2 meV per atom in an insulator, and up to 20 in a metal. Where both functionals give a crystal no moments and a gap of over 0.15 eV, and r²SCAN shows that the coarser mesh displaces its structure, that is corrected in the same way.", "caveats": ["HSEsol keeps HSE06's screening length, which HSE06's authors chose partly by its agreement with 13 solids' measured band gaps, and this crystal may have been among them."]}, "values": {"volume_Å3_per_atom": 11.56, "density_g_per_cm3": 4.71, "formation_energy_eV_per_atom": -2.647, "band_gap_eV": 3.81, "least_direct_gap_eV": 3.81, "magnetic_order": "none"}, "structure": {"cell": {"a": 5.454, "b": 5.522, "c": 15.357}, "sites": [["Na", "4c", 0.2575, 0.25, 0], ["Na", "4d", 0.2589, 0.2074, 0.25], ["Nb", "8e", 0.2445, 0.7266, 0.1252], ["O", "4c", 0.6861, 0.25, 0], ["O", "4d", 0.1852, 0.7734, 0.25], ["O", "8e", 0.0396, 0.0431, 0.1089], ["O", "8e", 0.4608, 0.0316, 0.6417]], "relaxed_in": "HSEsol", "starting_structure": "a measured one from the Crystallography Open Database", "before_relaxation": {"space_group": "Pbcm", "cell": {"a": 5.501, "b": 5.562, "c": 15.537}, "sites": [["Na", "4c", 0.229, 0.25, 0], ["Na", "4d", 0.229, 0.217, 0.25], ["Nb", "8e", 0.2531, 0.7344, 0.1251], ["O", "4c", 0.678, 0.25, 0], ["O", "4d", 0.213, 0.778, 0.25], ["O", "8e", 0.035, 0.022, 0.113], ["O", "8e", 0.477, 0.051, 0.651]]}}, "measured": ["Measured at an unlisted temperature: a = 5.501 Å, b = 5.562 Å and c = 15.537 Å (Mishchuk et al., Inorganic Materials, 2004; COD 9014348). The relaxed volume is 2.7% smaller. In the measured cell, the relaxed fractional coordinates put every atom within 0.21 Å of its measured place."], "notes_on_the_results": {"notes": ["Relaxed NaNbO₃: space group Pbcm, 40 atoms in the primitive cell, 11.56 Å³ per atom, 4.71 g/cm³", "Neighbours: Na1 has 9 O (3 at 2.34 to 2.35 and 6 at 2.72 to 2.84 Å) [3 more O at 3.08 to 3.12 Å]. Na2 has 10 O (8 at 2.43 to 2.64 and 2 at 3.05 to 3.15 Å) [2 more O at 3.28 Å]. Nb has 6 O at 1.87 to 2.11 Å [NbO₆ octahedron, uneven bonds, angles 84 to 97°]. O1 and O3 have 2 Nb at 1.87 to 2.09 Å (152 to 158° apart) and 3 Na (1 at 2.34 to 2.35 and 2 at 2.64 to 2.84 Å). O2 has 2 Nb at 1.96 Å (156° apart) and 4 Na (2 at 2.43 to 2.45 and 2 at 3.05 to 3.15 Å). O4 has 2 Nb at 1.87 and 2.11 Å (162° apart) and 3 Na (1 at 2.46, 1 at 2.62 and 1 at 2.72 Å). The shortest Na–Nb distance is 3.26 Å, Na–Na 3.81 Å and Nb–Nb 3.83 Å.", "DFT ends in this structure both from the starting structure and from a learned potential's guess. Those two relaxations were in r²SCAN, from whose result HSEsol went on.", "Formation energy: −2.647 eV per atom, from bcc Na (space group Im-3m), bcc Nb (space group Im-3m) and O₂ molecules.", "Magnetism: no moments.", "r²SCAN had relaxed the crystal to 11.86 Å³ per atom.", "Band gap (HSEsol): 3.81 eV, direct, at Γ. On this structure r²SCAN's gap is 2.90 eV, and direct."]}, "run_times": {"this_calculation": ["The learned potential PET-MAD, first guess at the structure, which DFT may not use (40 atoms): 10 s on 4 vCPUs (AMD EPYC).", "r²SCAN single point, 3 runs (40 atoms): from 12 s (12 k-points) to 20 s (18 k-points, spin-polarised) on 4 vCPUs (AMD EPYC), summing to 52 s.", "r²SCAN single point, 2 runs (40 atoms, 100 k-points): 10 to 15 s each on 16 vCPUs.", "r²SCAN relaxation, 2 runs (40 atoms): 8 s (18 k-points, 5 steps) and 9 s (12 k-points, 8 steps) on 16 vCPUs (AMD EPYC).", "HSEsol relaxation (40 atoms, 12 k-points, 10 steps): 32 min on 16 vCPUs (Intel Xeon).", "r²SCAN single point with band energies, 3 runs (40 atoms, 18 k-points): from 6 s (bands at 10 k-points) to 16 s (bands at 37 k-points) on 16 vCPUs, summing to 35 s.", "HSEsol single point with band energies (40 atoms, 18 k-points, bands at 4 k-points): 2.3 min on 16 vCPUs (AMD EPYC).", "Together these used 9.6 vCPU-hours."]}}